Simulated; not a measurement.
{"formula": "Na2LiGaAs2", "space_group": "Cmce", "property": "spin–orbit splittings at the band edges", "method": {"name": "r²SCAN with spin–orbit coupling", "program": "dft", "known_error": "In our tests on 11 semiconductors with no atom heavier than tellurium, r²SCAN's split-off energies were typically 5% under the measured ones (in Carrier and Wei, arXiv:cond-mat/0403409), while its gaps are usually too narrow, and its spin splittings have had only one test against measurement (Sakano et al., arXiv:1205.3005)."}, "notes": ["The bands, and so the gap, were made self-consistent with spin–orbit coupling, with no atom moved.", "The crystal has an inversion, which with time reversal keeps every level twofold, so no band's spins are split.", "The remaining notes are on the crystal's structure and ground state.", "The gap in r²SCAN is typically 20 to 30% too narrow, by our tests."], "caution": "Some of these results are doubtful; see the notes after them.", "values": {"r²SCAN_gap_without_the_coupling_eV": 1.33, "r²SCAN_gap_with_the_coupling_eV": 1.27, "valence_top_at": "Γ", "conduction_bottom_at": "Γ", "valence_spin_splitting_meV": 0, "valence_spin_splitting_coefficient_α_eV_Å": 0, "conduction_spin_splitting_meV": 0, "conduction_spin_splitting_coefficient_α_eV_Å": 0}, "structure": {"cell": {"a": 12.007, "b": 13.967, "c": 5.879}, "sites": [["Na", "8e", 0.25, 0.1774, 0.25], ["Na", "8f", 0, 0.1758, 0.7204], ["Li", "8d", 0.3805, 0, 0], ["Ga", "8d", 0.1317, 0, 0], ["As", "8e", 0.25, 0.3931, 0.25], ["As", "8f", 0, 0.1065, 0.2176]], "relaxed_in": "r²SCAN", "starting_structure": "a measured one from the Crystallography Open Database"}, "ground_state": {"method": "r²SCAN", "program": "dft", "energy_above_hull_meV_per_atom": 0, "magnetic_order": "none"}, "notes_on_the_results": {"notes": ["Without the coupling, the valence edge at Γ has three levels within 465 meV. With it, the second pair of levels there lies 169 meV lower than the first, and the third 568 meV lower. The closest fit to one threefold level has a split-off energy of 273 meV. That doesn't count as a value, since levels so far apart may be unrelated, and fit by chance.", "Without the coupling, the conduction edge isn't a threefold level that lies clear of the other bands, so it gets no split-off energy."]}, "run_times": {"this_property": ["r²SCAN+SOC single point with band energies (24 atoms, 24 k-points, with a search for the band edges over many further k-points): 23 s on 16 vCPUs (AMD EPYC)."]}}